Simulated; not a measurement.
{"formula": "CeNiSn3", "space_group": "Cmmm", "property": "Bader charges", "method": {"name": "r²SCAN, with Bader's analysis of the density", "program": "our DFT code", "known_error": "In our tests on over 100 crystals, our DFT code's and VASP's mean charges of an element differed by 0.01 e in the median, and by about 0.3 e at most, in perchlorates, where our DFT code's match a calculation with all the electrons."}, "notes": ["Sites are numbered by element in the order of the structure's list, and are given only where an element's atoms differ by 0.05 e or more.", "A Bader charge is not an oxidation state: in a salt it's usually smaller, and in an alloy it also counts how the atoms share the space.", "Our own script averages the atoms' charges, and gives any maximum of the density on a bond between two like atoms of a non-metal or metalloid to those atoms.", "Electrons between the atoms, as in an electride, count as an atom's unless the density has a maximum there.", "The values leave out spin–orbit coupling.", "The remaining notes are on the crystal's structure and ground state.", "r²SCAN leaves the 4f electron of trivalent Ce at the Fermi level, which can make an insulator a metal. A partly filled 4f shell has several states in r²SCAN, and a calculation can end in one that is up to 0.1 eV per atom above the lowest.", "r²SCAN can give a metal moments that are too large, or that the real one lacks, and can choose the wrong order."], "structure": {"cell": {"a": 4.506, "b": 23.83, "c": 4.478}, "sites": [["Ce", "4i", 0, 0.1682, 0], ["Ni", "4j", 0, 0.3895, 0.5], ["Sn", "4i", 0, 0.4401, 0], ["Sn", "4j", 0, 0.0601, 0.5], ["Sn", "4j", 0, 0.286, 0.5]], "relaxed_in": "r²SCAN", "starting_structure": "a calculated one from the Open Quantum Materials Database"}, "values": {"mean_charges_e": {"Ce": 1.42, "Ni": -0.6, "Sn": -0.27}, "charges_of_unlike_sites_e": {"Sn1": -0.04, "Sn2": -0.05, "Sn3": -0.73}, "mean_basin_volumes_Å3": {"Ce": 23.1, "Ni": 16.4, "Sn": 26.9}}, "ground_state": {"method": "r²SCAN", "program": "our DFT code", "energy_above_hull_meV_per_atom": 0, "magnetic_order": "antiferromagnetic"}, "run_times": {"this_property": ["Our DFT code, r²SCAN single point with Bader charges (20 atoms, 240 k-points, spin-polarised): 2.8 min on 16 vCPUs (AMD EPYC)."]}}